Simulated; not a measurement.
{"material": "Tl(0001) on OsB₂(110) (ruthenium diboride structure)", "family": "metal films on borides", "design": {"metal": "Tl(0001)", "substrate": "OsB2(110)"}, "interface": "Tl(0001) on OsB₂(110) (ruthenium diboride structure)", "metal_structure": "hcp", "model": "A clean film on a clean face, at 0 K. It is strained to a common cell with at least six of its atoms to a layer, and never to a smaller one or a multiple of that, even where the two lattices match, so it usually meets the face at many different sites. The work of adhesion is the work to part them, or twice the metal's surface energy if that is less. The contact angle follows from it by the Young–Dupré equation.", "method": "r²SCAN+rVV10 with PAW at 450 eV, in the DFT code. The learned potential PET-MAD searched for the face's reconstruction and the film's placing, and DFT relaxed the lowest that it found, with the ceramic's lower half held and the film's outer layers rigid. There is no dipole correction. Each material's crystal and surface energy, and an insulator's band edges, were calculated once beforehand, and aren't among this design's timed runs.", "check_against_measurements": {"summary": "The work of adhesion was compared with published wetting, mostly read at second hand (Samsonov 1973, Passerone 2006 and 2007, and others). Nearly all is of liquid drops, whose works were divided by 0.78, the median ratio of the liquids' measured tensions to the calculated surface energies. On 18 pairs, changes were 1.21 J/m² off, against 1.36 for predicting none. All 18 were calculated to wet fully, though 13 were measured at over 90°, perhaps on oxidised faces. Each value is then twice the metal's surface energy, whatever the substrate. With one disputed pair, Cu on TiB₂, the method is no better than predicting no change. The height is unchecked. Those pairs are all on TiB₂, ZrB₂ and HfB₂, so the other borides are unchecked, as are films of Sb, Bi and compounds.", "properties": {"work of adhesion": {"bar": "missed, with an error in a change of 1.21 J/m² where at most 0.45 was allowed, and 55% of signs right where 80% were needed", "least_change_taken_as_resolved": "1.3 J/m²"}}}, "known_limit": "The work to part is the strained film's, while the metal's surface energy is the unstrained one. The contact angle, the cap on the work of adhesion and any interface energy therefore mix the two, and may be biased where the strain changes the film's area by over 5%, as it does in this cell. The size of that bias wasn't calculated.", "work_of_adhesion_J_per_m2": 0.94, "work_to_part_J_per_m2": 1.42, "work_to_part_before_sides_relax_J_per_m2": 1.57, "work_to_part_by_PET_MAD_J_per_m2": 1.07, "given_back_as_sides_relax_J_per_m2": {"film": 0.13, "ceramic": 0.03}, "contact_angle_degrees": 0, "metal_surface_energy_J_per_m2": 0.47, "ceramic_surface_energy_mean_of_both_faces_J_per_m2": 2.48, "first_layer_above_highest_ceramic_atom_angstrom": 2.39, "first_layer_to_nearest_ceramic_atom": {"Tl–B": {"least_angstrom": 2.53, "mean_angstrom": 2.81, "film_atoms": 12, "film_atoms_near_the_least": 8, "near_means_within_angstrom": 0.35}, "Tl–Os": {"least_angstrom": 2.94, "mean_angstrom": 3.16, "film_atoms": 12, "film_atoms_near_the_least": 10, "near_means_within_angstrom": 0.35}}, "in_the_top_angstrom_of_a_cell_of_the_bare_face": "4 B and 2 Os", "area_angstrom2": 134.0, "film_principal_strains": [0.0481, 0.0106], "angle_as_laid_between_film_shortest_in_plane_bond_and_face_shortest_repeat_degrees": 30.9, "k_mesh": [3, 2, 1], "crystals": ["OsB₂ is indexed in Pmmn, with a = 2.871 Å, b = 4.674 Å, c = 4.071 Å, as DFT relaxed it. It started from the Crystallography Open Database's entry 1510804, which PET-MAD relaxed first."], "structure_relaxed_by_PET_MAD": {"cell_angstrom": [[-10.97, 0.0, 0.0], [0.0, -12.214, 0.0], [0.0, 0.0, 29.991]], "elements": ["B", "B", "B", "B", "B", "B", "B", "B", "B", "B", "B", "B", "Os", "Os", "Os", "Os", "Os", "Os", "Os", "Os", "Os", "Os", "Os", "Os", "B", "B", "B", "B", "B", "B", "B", "B", "B", "B", "B", "B", "B", "B", "B", "B", "B", "B", "B", "B", "B", "B", "B", "B", "Os", "Os", "Os", "Os", "Os", "Os", "Os", "Os", "Os", "Os", "Os", "Os", "B", "B", "B", "B", "B", "B", "B", "B", "B", "B", "B", "B", "B", "B", "B", "B", "B", "B", "B", "B", "B", "B", "B", "B", "Os", "Os", "Os", "Os", "Os", "Os", "Os", "Os", "Os", "Os", "Os", "Os", "B", "B", "B", "B", "B", "B", "B", "B", "B", "B", "B", "B", "B", "B", "B", "B", "B", "B", "B", "B", "B", "B", "B", "B", "Os", "Os", "Os", "Os", "Os", "Os", "Os", "Os", "Os", "Os", "Os", "Os", "B", "B", "B", "B", "B", "B", "B", "B", "B", "B", "B", "B", "Tl", "Tl", "Tl", "Tl", "Tl", "Tl", "Tl", "Tl", "Tl", "Tl", "Tl", "Tl", "Tl", "Tl", "Tl", "Tl", "Tl", "Tl", "Tl", "Tl", "Tl", "Tl", "Tl", "Tl", "Tl", "Tl", "Tl", "Tl", "Tl", "Tl", "Tl", "Tl", "Tl", "Tl", "Tl", "Tl", "Tl", "Tl", "Tl", "Tl", "Tl", "Tl", "Tl", "Tl", "Tl", "Tl", "Tl", "Tl"], "positions_angstrom": [[-1.711, -6.668, 5.5], [-7.196, -6.668, 5.5], [-1.711, -2.596, 5.5], [-7.196, -2.596, 5.5], [-1.711, -10.739, 5.5], [-7.196, -10.739, 5.5], [-4.453, -5.548, 5.5], [-9.938, -5.548, 5.5], [-4.453, -1.476, 5.5], [-9.938, -1.476, 5.5], [-4.453, -9.619, 5.5], [-9.938, -9.619, 5.5], [-2.544, -4.695, 5.966], [-8.029, -4.695, 5.966], [-2.544, -0.624, 5.966], [-8.029, -0.624, 5.966], [-2.544, -8.766, 5.966], [-8.029, -8.766, 5.966], [-5.286, -7.52, 5.967], [-10.771, -7.52, 5.967], [-5.286, -3.449, 5.967], [-10.771, -3.449, 5.967], [-5.286, -11.592, 5.967], [-10.771, -11.592, 5.967], [-0.574, -5.528, 6.246], [-6.059, -5.528, 6.246], [-0.574, -1.456, 6.246], [-6.059, -1.456, 6.246], [-0.574, -9.599, 6.246], [-6.059, -9.599, 6.246], [-3.316, -6.688, 6.247], [-8.802, -6.688, 6.247], [-3.316, -2.616, 6.247], [-8.802, -2.616, 6.247], [-3.316, -10.759, 6.247], [-8.802, -10.759, 6.247], [-0.205, -6.666, 7.864], [-5.69, -6.666, 7.864], [-0.205, -2.594, 7.864], [-5.69, -2.594, 7.864], [-0.205, -10.737, 7.864], [-5.69, -10.737, 7.864], [-2.948, -5.548, 7.864], [-8.433, -5.548, 7.864], [-2.948, -1.477, 7.864], [-8.433, -1.477, 7.864], [-2.948, -9.62, 7.864], [-8.433, -9.62, 7.864], [-0.978, -4.693, 8.377], [-6.463, -4.693, 8.377], [-0.978, -0.621, 8.377], [-6.463, -0.621, 8.377], [-0.978, -8.764, 8.377], [-6.463, -8.764, 8.377], [-3.72, -7.521, 8.376], [-9.205, -7.521, 8.376], [-3.72, -3.449, 8.376], [-9.205, -3.449, 8.376], [-3.72, -11.592, 8.376], [-9.205, -11.592, 8.376], [-4.494, -5.542, 8.829], [-9.979, -5.542, 8.829], [-4.494, -1.471, 8.829], [-9.979, -1.471, 8.829], [-4.494, -9.614, 8.829], [-9.979, -9.614, 8.829], [-1.752, -6.672, 8.829], [-7.237, -6.672, 8.829], [-1.752, -2.6, 8.829], [-7.237, -2.6, 8.829], [-1.752, -10.743, 8.829], [-7.237, -10.743, 8.829], [-4.166, -6.669, 10.332], [-9.651, -6.667, 10.333], [-4.167, -2.597, 10.332], [-9.651, -2.597, 10.334], [-4.165, -10.742, 10.335], [-9.653, -10.74, 10.333], [-1.423, -5.544, 10.334], [-6.911, -5.543, 10.334], [-1.425, -1.472, 10.334], [-6.91, -1.474, 10.336], [-1.424, -9.616, 10.336], [-6.908, -9.617, 10.332], [-4.947, -4.705, 10.796], [-10.432, -4.704, 10.801], [-4.948, -0.634, 10.799], [-10.432, -0.633, 10.797], [-4.946, -8.778, 10.794], [-10.431, -8.776, 10.798], [-2.207, -7.512, 10.798], [-7.693, -7.513, 10.792], [-2.208, -3.441, 10.795], [-7.694, -3.44, 10.8], [-2.205, -11.584, 10.798], [-7.693, -11.584, 10.799], [-2.978, -5.544, 11.28], [-8.462, -5.544, 11.287], [-2.978, -1.471, 11.286], [-8.465, -1.472, 11.289], [-2.977, -9.614, 11.286], [-8.462, -9.614, 11.277], [-0.235, -6.671, 11.282], [-5.721, -6.674, 11.275], [-0.237, -2.6, 11.284], [-5.722, -2.602, 11.287], [-0.235, -10.743, 11.287], [-5.721, -10.744, 11.285], [-2.608, -6.687, 12.854], [-8.094, -6.688, 12.856], [-2.61, -2.618, 12.847], [-8.094, -2.619, 12.867], [-2.613, -10.762, 12.858], [-8.099, -10.754, 12.842], [-5.356, -5.541, 12.844], [-10.833, -5.538, 12.841], [-5.347, -1.464, 12.844], [-10.842, -1.466, 12.85], [-5.348, -9.614, 12.847], [-10.836, -9.602, 12.854], [-3.393, -4.699, 13.225], [-8.867, -4.707, 13.233], [-3.384, -0.637, 13.224], [-8.879, -0.628, 13.235], [-3.388, -8.777, 13.23], [-8.868, -8.767, 13.225], [-0.64, -7.518, 13.228], [-6.135, -7.538, 13.214], [-0.656, -3.454, 13.225], [-6.122, -3.454, 13.226], [-0.643, -11.594, 13.231], [-6.137, -11.597, 13.23], [-1.468, -5.541, 13.616], [-6.942, -5.549, 13.619], [-1.462, -1.465, 13.63], [-6.954, -1.468, 13.61], [-1.465, -9.61, 13.606], [-6.946, -9.604, 13.608], [-4.208, -6.694, 13.594], [-9.687, -6.677, 13.624], [-4.203, -2.614, 13.619], [-9.701, -2.624, 13.62], [-4.211, -10.756, 13.633], [-9.69, -10.749, 13.611], [-13.057, -8.012, 16.008], [-14.944, -11.013, 16.177], [-13.058, -2.027, 16.115], [-14.825, -4.956, 16.098], [-16.737, -7.893, 16.085], [-18.522, -11.14, 15.977], [-16.581, -1.88, 16.059], [-18.592, -4.766, 16.13], [-9.49, -8.229, 16.074], [-11.346, -11.208, 16.135], [-9.378, -1.805, 16.154], [-11.034, -5.021, 15.989], [-11.246, -8.354, 18.93], [-13.048, -11.401, 19.003], [-11.199, -2.236, 19.015], [-13.042, -5.275, 18.989], [-14.888, -8.326, 18.944], [-16.747, -11.34, 19.036], [-14.884, -2.201, 19.026], [-16.687, -5.264, 18.892], [-18.544, -8.279, 18.965], [-9.393, -11.362, 18.932], [-18.536, -2.212, 18.99], [-9.41, -5.299, 19.013], [-13.056, -9.215, 21.733], [-14.884, -12.268, 21.733], [-13.056, -3.108, 21.733], [-14.884, -6.161, 21.733], [-16.712, -9.215, 21.733], [-18.541, -12.268, 21.733], [-16.712, -3.108, 21.733], [-18.541, -6.161, 21.733], [-9.399, -9.215, 21.733], [-11.227, -12.268, 21.733], [-9.399, -3.108, 21.733], [-11.227, -6.161, 21.733], [-11.227, -8.197, 24.491], [-13.056, -11.25, 24.491], [-11.227, -2.09, 24.491], [-13.056, -5.144, 24.491], [-14.884, -8.197, 24.491], [-16.712, -11.25, 24.491], [-14.884, -2.09, 24.491], [-16.712, -5.144, 24.491], [-18.541, -8.197, 24.491], [-9.399, -11.25, 24.491], [-18.541, -2.09, 24.491], [-9.399, -5.144, 24.491]]}, "structure_relaxed_by_DFT": {"cell_angstrom": [[-10.97, 0.0, 0.0], [0.0, -12.214, 0.0], [0.0, 0.0, 29.991]], "elements": ["B", "B", "B", "B", "B", "B", "B", "B", "B", "B", "B", "B", "Os", "Os", "Os", "Os", "Os", "Os", "Os", "Os", "Os", "Os", "Os", "Os", "B", "B", "B", "B", "B", "B", "B", "B", "B", "B", "B", "B", "B", "B", "B", "B", "B", "B", "B", "B", "B", "B", "B", "B", "Os", "Os", "Os", "Os", "Os", "Os", "Os", "Os", "Os", "Os", "Os", "Os", "B", "B", "B", "B", "B", "B", "B", "B", "B", "B", "B", "B", "B", "B", "B", "B", "B", "B", "B", "B", "B", "B", "B", "B", "Os", "Os", "Os", "Os", "Os", "Os", "Os", "Os", "Os", "Os", "Os", "Os", "B", "B", "B", "B", "B", "B", "B", "B", "B", "B", "B", "B", "B", "B", "B", "B", "B", "B", "B", "B", "B", "B", "B", "B", "Os", "Os", "Os", "Os", "Os", "Os", "Os", "Os", "Os", "Os", "Os", "Os", "B", "B", "B", "B", "B", "B", "B", "B", "B", "B", "B", "B", "Tl", "Tl", "Tl", "Tl", "Tl", "Tl", "Tl", "Tl", "Tl", "Tl", "Tl", "Tl", "Tl", "Tl", "Tl", "Tl", "Tl", "Tl", "Tl", "Tl", "Tl", "Tl", "Tl", "Tl", "Tl", "Tl", "Tl", "Tl", "Tl", "Tl", "Tl", "Tl", "Tl", "Tl", "Tl", "Tl", "Tl", "Tl", "Tl", "Tl", "Tl", "Tl", "Tl", "Tl", "Tl", "Tl", "Tl", "Tl"], "positions_angstrom": [[-1.711, -6.668, 5.5], [-7.196, -6.668, 5.5], [-1.711, -2.596, 5.5], [-7.196, -2.596, 5.5], [-1.711, -10.739, 5.5], [-7.196, -10.739, 5.5], [-4.453, -5.548, 5.5], [-9.938, -5.548, 5.5], [-4.453, -1.476, 5.5], [-9.938, -1.476, 5.5], [-4.453, -9.619, 5.5], [-9.938, -9.619, 5.5], [-2.544, -4.695, 5.966], [-8.029, -4.695, 5.966], [-2.544, -0.624, 5.966], [-8.029, -0.624, 5.966], [-2.544, -8.766, 5.966], [-8.029, -8.766, 5.966], [-5.286, -7.52, 5.967], [-10.771, -7.52, 5.967], [-5.286, -3.449, 5.967], [-10.771, -3.449, 5.967], [-5.286, -11.592, 5.967], [-10.771, -11.592, 5.967], [-0.574, -5.528, 6.246], [-6.059, -5.528, 6.246], [-0.574, -1.456, 6.246], [-6.059, -1.456, 6.246], [-0.574, -9.599, 6.246], [-6.059, -9.599, 6.246], [-3.316, -6.688, 6.247], [-8.802, -6.688, 6.247], [-3.316, -2.616, 6.247], [-8.802, -2.616, 6.247], [-3.316, -10.759, 6.247], [-8.802, -10.759, 6.247], [-0.205, -6.666, 7.864], [-5.69, -6.666, 7.864], [-0.205, -2.594, 7.864], [-5.69, -2.594, 7.864], [-0.205, -10.737, 7.864], [-5.69, -10.737, 7.864], [-2.948, -5.548, 7.864], [-8.433, -5.548, 7.864], [-2.948, -1.477, 7.864], [-8.433, -1.477, 7.864], [-2.948, -9.62, 7.864], [-8.433, -9.62, 7.864], [-0.978, -4.693, 8.377], [-6.463, -4.693, 8.377], [-0.978, -0.621, 8.377], [-6.463, -0.621, 8.377], [-0.978, -8.764, 8.377], [-6.463, -8.764, 8.377], [-3.72, -7.521, 8.376], [-9.205, -7.521, 8.376], [-3.72, -3.449, 8.376], [-9.205, -3.449, 8.376], [-3.72, -11.592, 8.376], [-9.205, -11.592, 8.376], [-4.494, -5.542, 8.829], [-9.979, -5.542, 8.829], [-4.494, -1.471, 8.829], [-9.979, -1.471, 8.829], [-4.494, -9.614, 8.829], [-9.979, -9.614, 8.829], [-1.752, -6.672, 8.829], [-7.237, -6.672, 8.829], [-1.752, -2.6, 8.829], [-7.237, -2.6, 8.829], [-1.752, -10.743, 8.829], [-7.237, -10.743, 8.829], [-4.17, -6.662, 10.32], [-9.654, -6.662, 10.321], [-4.17, -2.59, 10.322], [-9.655, -2.591, 10.325], [-4.171, -10.734, 10.324], [-9.658, -10.735, 10.32], [-1.43, -5.553, 10.32], [-6.915, -5.553, 10.323], [-1.429, -1.482, 10.324], [-6.915, -1.484, 10.324], [-1.427, -9.627, 10.322], [-6.912, -9.625, 10.321], [-4.954, -4.692, 10.785], [-10.438, -4.69, 10.783], [-4.952, -0.62, 10.787], [-10.436, -0.623, 10.791], [-4.952, -8.764, 10.789], [-10.438, -8.764, 10.788], [-2.212, -7.526, 10.787], [-7.695, -7.524, 10.785], [-2.209, -3.453, 10.788], [-7.697, -3.452, 10.792], [-2.209, -11.595, 10.784], [-7.696, -11.598, 10.782], [-2.978, -5.552, 11.279], [-8.462, -5.554, 11.286], [-2.978, -1.478, 11.287], [-8.463, -1.481, 11.292], [-2.976, -9.626, 11.283], [-8.462, -9.624, 11.272], [-0.236, -6.664, 11.273], [-5.719, -6.663, 11.277], [-0.235, -2.593, 11.286], [-5.72, -2.595, 11.285], [-0.234, -10.738, 11.283], [-5.721, -10.736, 11.282], [-2.624, -6.685, 12.866], [-8.106, -6.69, 12.876], [-2.628, -2.619, 12.859], [-8.112, -2.617, 12.885], [-2.622, -10.762, 12.871], [-8.114, -10.757, 12.838], [-5.371, -5.534, 12.866], [-10.852, -5.536, 12.836], [-5.364, -1.458, 12.855], [-10.855, -1.471, 12.876], [-5.365, -9.614, 12.877], [-10.85, -9.601, 12.87], [-3.397, -4.697, 13.199], [-8.884, -4.712, 13.207], [-3.388, -0.638, 13.214], [-8.884, -0.62, 13.214], [-3.394, -8.778, 13.204], [-8.873, -8.774, 13.203], [-0.649, -7.516, 13.198], [-6.133, -7.525, 13.198], [-0.663, -3.456, 13.207], [-6.125, -3.447, 13.208], [-0.641, -11.591, 13.204], [-6.152, -11.596, 13.196], [-1.469, -5.544, 13.648], [-6.951, -5.554, 13.665], [-1.471, -1.473, 13.658], [-6.955, -1.471, 13.657], [-1.466, -9.621, 13.654], [-6.958, -9.611, 13.64], [-4.213, -6.685, 13.637], [-9.7, -6.674, 13.649], [-4.211, -2.602, 13.66], [-9.702, -2.617, 13.67], [-4.211, -10.752, 13.654], [-9.693, -10.746, 13.647], [-13.05, -8.022, 15.955], [-14.913, -11.044, 16.153], [-13.08, -2.092, 16.095], [-14.821, -5.042, 16.104], [-16.753, -7.972, 16.087], [-18.515, -11.208, 15.952], [-16.629, -1.947, 16.038], [-18.528, -4.858, 16.111], [-9.523, -8.271, 16.065], [-11.341, -11.27, 16.148], [-9.376, -1.841, 16.131], [-10.971, -4.986, 15.923], [-11.27, -8.349, 18.927], [-13.085, -11.397, 18.957], [-11.208, -2.178, 18.971], [-12.982, -5.231, 18.931], [-14.892, -8.28, 18.924], [-16.75, -11.295, 19.001], [-14.888, -2.176, 18.961], [-16.661, -5.239, 18.902], [-18.551, -8.25, 18.936], [-9.374, -11.345, 18.879], [-18.545, -2.191, 18.915], [-9.412, -5.238, 18.982], [-13.055, -9.174, 21.63], [-14.884, -12.227, 21.63], [-13.055, -3.067, 21.63], [-14.884, -6.12, 21.63], [-16.712, -9.174, 21.63], [-18.54, -12.227, 21.63], [-16.712, -3.067, 21.63], [-18.54, -6.12, 21.63], [-9.399, -9.174, 21.63], [-11.227, -12.227, 21.63], [-9.399, -3.067, 21.63], [-11.227, -6.12, 21.63], [-11.227, -8.156, 24.388], [-13.055, -11.21, 24.388], [-11.227, -2.049, 24.388], [-13.055, -5.103, 24.388], [-14.884, -8.156, 24.388], [-16.712, -11.21, 24.388], [-14.884, -2.049, 24.388], [-16.712, -5.103, 24.388], [-18.54, -8.156, 24.388], [-9.399, -11.21, 24.388], [-18.54, -2.049, 24.388], [-9.399, -5.103, 24.388]]}, "work_of_adhesion_is_capped": "The calculated work to part is larger than the metal's own work of cohesion, so the work of adhesion is the latter. The work to part is the interface's, and a margin of under about 0.1 J/m² doesn't settle which would break first.", "run_times": ["search of a film's placings with PET-MAD (192 atoms): 163 s on 16 vCPUs (AMD EPYC).", "r²SCAN+rVV10 relaxation of a slab, 5 runs (48 to 192 atoms): 73 to 479 s each on 16 vCPUs (AMD EPYC)."]}